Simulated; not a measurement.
{"formula": "MoSi2", "space_group": "P6_222", "property": "point defect", "of": {"defect": "In on Si's site"}, "method": {"name": "DD-RSH-CAM supercell at one k-point, with the atoms relaxed from where r²SCAN left them after a search in PBEsol, and corrected for its size, with r²SCAN's changes of energy in a larger supercell of 162 atoms", "program": "VASP 6.6.1, with our DFT code for the band gap and the permittivities, and pydefect 0.10.1 for the correction", "known_error": "Four deep acceptors' levels were 0.4 to 1.2 eV deeper than measured; those tests had no larger supercell and no relaxation in the hybrid."}, "notes": ["Charges from +1 to −1 were calculated, in a supercell of 72 atoms whose images lie 10.3 Å apart. There, at one mean-value k-point, away from Γ, VASP relaxed eight defect structures with PBEsol, and then, with r²SCAN, the best at each charge that the defect held. A relaxation stops, often at its first step in the second functional, once it is predicted to gain under 4 meV more in the first or 8 meV in the second, and that gain is counted. One that runs out of steps may have up to 50 meV left. The size correction (after Kumagai and Oba) uses a static permittivity of 47 to 55 by axis.", "Only the nearest neighbours are listed, so longer bonds may be left out.", "A shallow level's depth isn't the hybrid's own, since the model takes its mass and permittivity from the study in r²SCAN.", "The remaining notes are on the crystal's structure and ground state.", "A real form can lie above another if it is made at high pressure or temperature. DFT can also misrank two forms, as r²SCAN puts rutile above anatase, and hcp Co above bcc.", "In an intermetallic compound, boride, carbide or silicide of a transition metal, the gap in r²SCAN can be too wide as well as too narrow."], "caution": "Some of these results are doubtful; see the notes after them.", "structure": {"cell": {"a": 4.584, "c": 6.576}, "sites": [["Mo", "3c", 0.5, 0, 0], ["Si", "6i", 0.1639, 0.3278, 0]], "relaxed_in": "r²SCAN", "starting_structure": "a calculated one from the Materials Project"}, "values": {"host_band_gap_eV": 0.37, "stable_charges": [0, -1], "transition_levels": [{"charges": "0/-1", "above_valence_band_eV": 0.0, "below_conduction_band_eV": 0.37, "kind": "shallow acceptor"}]}, "ground_state": {"method": "r²SCAN", "program": "our DFT code", "energy_above_hull_meV_per_atom": 30, "magnetic_order": "none"}, "notes_on_the_results": {"notes": ["VASP then relaxed the perfect cell and two of the defect's structures in DD-RSH-CAM, on the same lattice. The perfect cell's atoms hardly moved. The valence-band top is the perfect cell's highest level, moved by r²SCAN's step from its k-point to the true top, and the gap of 0.4 eV is DD-RSH-CAM's by our DFT code. DD-RSH-CAM's share of exact exchange falls from 100% at short range to 4% at long range, which is the inverse of the crystal's electronic permittivity, and is half way between at 0.3 Å. Where a band edge is made of d levels whose shell isn't full, DD-RSH-CAM's gap can be far too wide: by 1 to 3 eV in the monoxides from MnO to NiO (Liu et al., 2020, J. Phys.: Condens. Matter 32, 015502). In our tests it is 0.7 eV too wide in TiO₂, whose shell is empty, and in LiCoO₂, whose cobalt has no moment, it is 6.5 eV where HSE06 gives 4.2.", "With r²SCAN, VASP also relaxed the states that are stable or nearly so in a larger supercell, of 162 atoms whose images lie 13.2 Å apart, and corrected them likewise. That changed their energies by 0.00 eV at −1. DD-RSH-CAM wasn't run in that cell, and its energies at those charges are given the same changes.", "As the Fermi level rises through the gap, the defect's charge goes from 0 to −1. (0/−1) is shallow: no deeper state of its hole was found, and a hydrogen-like model with a calculated band mass of 0.49 free-electron masses binds it by under 0.01 eV. No positive state was found to be stable in the gap.", "Counting from the valence-band top, the study from r²SCAN's energies, in HSE06's gap of 0.5 eV, has (0/−1) shallow, under 0.01 eV from the valence-band top by a hydrogen-like model.", "At a charge of −1, it has 9 Si at 2.63 to 3.19 Å and 5 Mo at 2.67 to 2.76 Å, where Si had 9 Si at 2.55 to 3.20 Å and 5 Mo at 2.57 to 2.67 Å.", "In DD-RSH-CAM some of the charge is in a band at a charge of 0, so that state is left out.", "The defect's own relaxation in DD-RSH-CAM gained 0.00 eV at −1.", "These further numbers aren't settled. A state at a charge of 0 isn't counted, since some of the charge is in a band. If it is counted, then by DD-RSH-CAM's own states, at 0 and −1, (0/−1) lies 0.20 eV inside the valence band. The energy of so spread a hole depends on the cell. At its one k-point, the perfect crystal's highest filled level lies 0.34 eV below the valence-band top, and the hole gains up to 0.08 eV by exchange with itself.", "The remaining notes are on the crystal's structure and ground state.", "The crystal lies 30 meV per atom above another structure of this formula, a measured one (COD 1010282) in space group I4/mmm."]}, "run_times": {"this_property": ["Our DFT code, r²SCAN DFPT permittivity and Born charges with their ground state (9 atoms, 384 k-points, 1,152-point k-mesh for the density and further k-points of its own for the field's response): 22 s on 16 vCPUs (AMD EPYC).", "Our DFT code, RPA@r²SCAN dielectric matrix at one q-point with its ground state (9 atoms, 2×2×2 k-mesh, 1,074 empty bands, 150 eV screening cutoff): 11 s on 16 vCPUs (AMD EPYC).", "Our DFT code, DD-RSH-CAM single point (9 atoms, 144 k-points): 15 s on 16 vCPUs (AMD EPYC).", "Our DFT code, DD-RSH-CAM's screened stand-in single point with band energies, 2 runs (9 atoms, 144 k-points): 20 s (bands at 1 k-point) and 54 s (bands at 5 k-points) on 16 vCPUs (AMD EPYC).", "Our DFT code, r²SCAN single point (9 atoms, 100 k-points): 3 s on 4 vCPUs (Intel Xeon 6975P-C).", "Our DFT code, HSE06 single point with band energies (9 atoms, 144 k-points, bands at 1 k-point): 24 s on 16 vCPUs (AMD EPYC).", "Our DFT code, r²SCAN single point with band energies (9 atoms, 245 k-points, bands at 4 k-points): 6 s on 4 vCPUs (AMD EPYC).", "Our DFT code, r²SCAN DFPT Γ-point phonons, permittivity and Born charges with their ground state (9 atoms, 384 k-points, 1,152-point k-mesh for the density and further k-points of its own for the field's response): 2.8 min on 4 vCPUs (Intel Xeon Platinum 8488C).", "pydefect, finite-size charge corrections, 9 runs: 1 to 2 s each on 4 vCPUs, summing to 16 s.", "Its runs, timed or not, include those on the perfect crystal, and the semilocal search for the defect's structures."]}}